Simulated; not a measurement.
{"formula": "Cs2SnIBr5", "space_group": "I4mm", "property": "refractive index and optical absorption", "method": {"name": "r²SCAN+rVV10 by independent particles, moved to HSE06's gap, without excitons, local fields, phonons or spin–orbit coupling", "program": "dft", "known_error": "In our tests on 54 crystals with direct gaps over 1.2 eV, it missed the refractive index measured below the gap by 3% on average, while Abbe numbers were about a quarter too high, and absorption near the edge was often only half the measured."}, "notes": ["If p, d or f levels of I form a band edge, spin–orbit coupling mixes them, which can brighten a weak or forbidden transition, though not one that parity forbids, and can shrink the spread between polarisations.", "The onsets share the error of HSE06's gap. In our tests on 31 oxides and halides of Zn, Cd, Ga, In, Ge, Sn or Sb, HSE06's gap was nearly always narrower than the measured one, by 0.55 eV on average.", "The remaining notes are on the crystal's structure and ground state.", "The gap of a halide in r²SCAN+rVV10 is typically 25 to 35% too narrow, by our tests.", "With spin–orbit coupling a gap in r²SCAN+rVV10 is usually too narrow, so it needn't be nearer the real one than the gap without."], "caution": "Some of these results are doubtful; see the notes after them.", "structure": {"cell": {"a": 7.784, "c": 10.842}, "sites": [["Cs", "4b", 0, 0.5, 0], ["Sn", "2a", 0, 0, 0.2497], ["I", "2a", 0, 0, 0.511], ["Br", "2a", 0, 0, 0.008], ["Br", "8c", 0.2392, 0.2392, 0.2501]], "relaxed_in": "r²SCAN+rVV10", "starting_structure": "a calculated one from the Alexandria database"}, "values": {"refractive_index_at_long_wavelengths": 1.94, "electronic_permittivity": 3.77, "refractive_index_at_589_nm": 2.07, "refractive_index_at_589_nm_by_polarisation": {"across c": 2.01, "along c": 2.18}, "birefringence_at_long_wavelengths": 0.053, "birefringence_at_589_nm": 0.167, "abbe_number": null, "onset_of_direct_absorption_at_1_per_μm_eV": 2.18, "onset_above_band_gap_eV": 0.39, "onset_of_direct_absorption_at_10_per_μm_eV": 3.63, "direct_absorption_at_589_nm_per_μm": 0.51, "efficiency_of_an_ideal_solar_cell_0.5_μm_thick_by_direct_absorption_percent": 17.4}, "ground_state": {"method": "r²SCAN+rVV10", "program": "dft", "energy_above_hull_meV_per_atom": 7, "magnetic_order": "none"}, "notes_on_the_results": {"notes": ["Every transition is moved up by 0.62 eV, which makes the least direct gap 1.79 eV, as in HSE06. That is also its band gap.", "The transition across r²SCAN+rVV10's least direct gap, at Γ, is weak: its Kane energy 2|p|²/m is 0.19 eV, as a mean over polarisations (0.29 across c and 0.00 along c). That is summed over the 2 transitions within about 0.03 eV of the lowest. The first transition at that point whose mean Kane energy is 1 eV or more lies 0.72 eV higher.", "Direct absorption that is under 1 per μm, but can still matter in a thick piece, begins at the least direct gap of 1.79 eV.", "Some polarisation reaches 1 per μm at 2.16 eV, and at 2.50 eV all of them do, a spread of 0.34 eV. By axis, it is first reached at 2.50 eV across c and 2.16 eV along c.", "Up to 9 eV, the mean ε₂, smoothed by 0.1 eV, has peaks of 1.1 at 3.1 eV, 4.0 at 6.1 eV and 5.3 at 8.6 eV.", "Light of 589 nm lies above the direct gap, so the index there is the real part of a complex one, which we haven't tested and which can change fast with the wavelength. The mean index rises by 0.0934 from 656 to 486 nm, for an Abbe number of 11.5, which doesn't count, since the crystal absorbs at or near those wavelengths.", "Sunlight (AM1.5G) offers 19.8 mA/cm² above the band gap of 1.79 eV, of which a film 500 nm thick on a mirror, with no reflection at its front, absorbs 12.7. With only the radiative loss of a perfect absorber with that gap, a film's efficiency would be 17.4%.", "Spin–orbit coupling, which is left out, narrows the least direct gap by 0.22 eV, and may move the onsets by as much. The absorption at 589 nm could then be much stronger."]}, "run_times": {"this_property": ["HSE06 single point with band energies (9 atoms, 75 k-points, bands at 5 k-points): 41 s on 16 vCPUs (Intel Xeon).", "r²SCAN+rVV10 single point with independent-particle optics (9 atoms, 75 k-points, 98 bands, k·p interpolation between the k-points): 45 s on 4 vCPUs (Intel Xeon).", "r²SCAN+rVV10 single point with independent-particle optics (9 atoms, 75 k-points, 1 k-point for the optics, 16 empty bands): 30 s on 4 vCPUs (Intel Xeon).", "Together these used 16 vCPU-minutes."]}}